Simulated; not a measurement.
{"formula": "BaSr3Ag4", "space_group": "Pm", "property": "Bader charges", "method": {"name": "r²SCAN, with Bader's analysis of the density", "program": "our DFT code", "known_error": "In our tests on over 100 crystals, our DFT code's and VASP's mean charges of an element differed by 0.01 e in the median, and by about 0.3 e at most, in perchlorates, where our DFT code's match a calculation with all the electrons."}, "notes": ["Sites are numbered by element in the order of the structure's list, and are given only where an element's atoms differ by 0.05 e or more.", "A Bader charge is not an oxidation state: in a salt it's usually smaller, and in an alloy it also counts how the atoms share the space.", "Our own script averages the atoms' charges, and gives any maximum of the density on a bond between two like atoms of a non-metal or metalloid to those atoms.", "Electrons between the atoms, as in an electride, count as an atom's unless the density has a maximum there."], "values": {"mean_charges_e": {"Ba": 1.1, "Sr": 1.28, "Ag": -1.23}, "charges_of_unlike_sites_e": {"Ag1": -1.2, "Ag2": -1.29, "Ag3": -1.22, "Ag4": -1.22}, "mean_basin_volumes_Å3": {"Ba": 32.4, "Sr": 24.0, "Ag": 39.4}}, "structure": {"cell": {"a": 6.443, "b": 4.812, "c": 8.448, "beta": 90.59}, "sites": [["Ba", "1a", 0, 0, 0], ["Sr", "1a", 0.239, 0, 0.4993], ["Sr", "1b", 0.5001, 0.5, 0.1418], ["Sr", "1b", 0.7378, 0.5, 0.6348], ["Ag", "1a", 0.4912, 0, 0.8471], ["Ag", "1a", 0.7458, 0, 0.3597], ["Ag", "1b", 0.261, 0.5, 0.7795], ["Ag", "1b", 0.9851, 0.5, 0.2946]], "relaxed_in": "r²SCAN", "starting_structure": "a calculated one from the Materials Project"}, "ground_state": {"method": "r²SCAN", "program": "our DFT code", "energy_above_hull_meV_per_atom": 4, "magnetic_order": "none"}, "run_times": {"this_property": ["Our DFT code, r²SCAN single point with Bader charges (8 atoms, 320 k-points): 19 s on 16 vCPUs (AMD EPYC)."]}}